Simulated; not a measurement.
{"formula": "Fe2V3Sb(PO4)6", "space_group": "P1", "property": "electric field gradients and quadrupole couplings", "method": {"name": "r²SCAN+U (U = 2.5 eV on Fe and 1 eV on V)", "program": "dft", "known_error": "In our tests on 74 crystals, none a known magnet or with a U, 83 quadrupole couplings lay typically 10% from the measured ones, but small ones can be far off, and in four salts with nearly degenerate d orbitals Fe's Mössbauer splittings were mostly 1.6 to 3 times too large."}, "notes": ["The gradients are for atoms at rest. Vzz is the tensor's principal value of largest size. A coupling is the size of eQVzz/h, for the isotope's tabulated quadrupole moment Q (Stone, IAEA, INDC(NDS)-0833, 2021). A site's number counts its element's sites in the structure's order.", "Spin–orbit coupling is left out, which can move the gradients at and beside Sb. In our tests it moved some heavy elements' by next to nothing, and Bi's in Bi₂Se₃ by over half.", "The gradients are those of the magnetic state, whose order, uneven filling of the orbitals or slight distortion can give a site a gradient or an asymmetry that the structure's symmetry forbids. Where it makes a site's atoms differ, the largest is given. An NQR line leaves out the hyperfine field of that order, which would split it.", "The remaining notes are on the crystal's structure and ground state.", "In our tests on oxides, the gap in r²SCAN with a U missed measured ones by 0.5 eV on average, and was about as often too wide as too narrow.", "r²SCAN+U can choose the wrong magnetic order, or give one to a crystal that really has none.", "With a U, an order of the d orbitals can distort a crystal far more than it really does."], "caution": "Some of these results are doubtful; see the notes after them.", "values": {"sites": {"Fe1": {"Vzz_1e21_V_per_m2": 17.5, "asymmetry": 0.23}, "Fe2": {"Vzz_1e21_V_per_m2": 20.7, "asymmetry": 0.18}, "V1": {"Vzz_1e21_V_per_m2": -6.48, "asymmetry": 0.99, "isotope": "51V", "quadrupole_coupling_size_MHz": 8.15, "highest_NQR_line_MHz": 1.56}, "V2": {"Vzz_1e21_V_per_m2": 6.79, "asymmetry": 0.81, "isotope": "51V", "quadrupole_coupling_size_MHz": 8.54, "highest_NQR_line_MHz": 1.7}, "V3": {"Vzz_1e21_V_per_m2": 6.78, "asymmetry": 0.99, "isotope": "51V", "quadrupole_coupling_size_MHz": 8.52, "highest_NQR_line_MHz": 1.63}, "Sb": {"Vzz_1e21_V_per_m2": 2.3, "asymmetry": 0.66, "Vzz_axis": "towards a neighbouring O", "isotope": "121Sb", "quadrupole_coupling_size_MHz": 30.2, "highest_NQR_line_MHz": 8.45}, "P1": {"Vzz_1e21_V_per_m2": 3.64, "asymmetry": 0.71}, "P2": {"Vzz_1e21_V_per_m2": 3.96, "asymmetry": 0.19}, "P3": {"Vzz_1e21_V_per_m2": 3.39, "asymmetry": 0.53}, "P4": {"Vzz_1e21_V_per_m2": 3.9, "asymmetry": 0.19}, "P5": {"Vzz_1e21_V_per_m2": 3.68, "asymmetry": 0.57}, "P6": {"Vzz_1e21_V_per_m2": 4.18, "asymmetry": 0.39}, "O1": {"Vzz_1e21_V_per_m2": 9.4, "asymmetry": 0.6, "isotope": "17O", "quadrupole_coupling_size_MHz": 5.82, "highest_NQR_line_MHz": 1.64}, "O2": {"Vzz_1e21_V_per_m2": 9.55, "asymmetry": 0.51, "isotope": "17O", "quadrupole_coupling_size_MHz": 5.91, "highest_NQR_line_MHz": 1.7}, "O3": {"Vzz_1e21_V_per_m2": 9.45, "asymmetry": 0.07, "isotope": "17O", "quadrupole_coupling_size_MHz": 5.85, "highest_NQR_line_MHz": 1.75}, "O4": {"Vzz_1e21_V_per_m2": 9.87, "asymmetry": 0.03, "isotope": "17O", "quadrupole_coupling_size_MHz": 6.11, "highest_NQR_line_MHz": 1.83}, "O5": {"Vzz_1e21_V_per_m2": 10.0, "asymmetry": 0.68, "isotope": "17O", "quadrupole_coupling_size_MHz": 6.19, "highest_NQR_line_MHz": 1.73}, "O6": {"Vzz_1e21_V_per_m2": 9.69, "asymmetry": 0.69, "isotope": "17O", "quadrupole_coupling_size_MHz": 6.0, "highest_NQR_line_MHz": 1.67}, "O7": {"Vzz_1e21_V_per_m2": 9.82, "asymmetry": 0.16, "isotope": "17O", "quadrupole_coupling_size_MHz": 6.08, "highest_NQR_line_MHz": 1.81}, "O8": {"Vzz_1e21_V_per_m2": 9.81, "asymmetry": 0.19, "isotope": "17O", "quadrupole_coupling_size_MHz": 6.07, "highest_NQR_line_MHz": 1.81}, "O9": {"Vzz_1e21_V_per_m2": 11.5, "asymmetry": 0.96, "isotope": "17O", "quadrupole_coupling_size_MHz": 7.09, "highest_NQR_line_MHz": 1.89}, "O10": {"Vzz_1e21_V_per_m2": 9.77, "asymmetry": 0.54, "isotope": "17O", "quadrupole_coupling_size_MHz": 6.05, "highest_NQR_line_MHz": 1.72}, "O11": {"Vzz_1e21_V_per_m2": 14.7, "asymmetry": 0.18, "isotope": "17O", "quadrupole_coupling_size_MHz": 9.1, "highest_NQR_line_MHz": 2.71}, "O12": {"Vzz_1e21_V_per_m2": 9.79, "asymmetry": 0.2, "isotope": "17O", "quadrupole_coupling_size_MHz": 6.06, "highest_NQR_line_MHz": 1.8}, "O13": {"Vzz_1e21_V_per_m2": 11.4, "asymmetry": 0.98, "isotope": "17O", "quadrupole_coupling_size_MHz": 7.03, "highest_NQR_line_MHz": 1.87}, "O14": {"Vzz_1e21_V_per_m2": 9.75, "asymmetry": 0.59, "isotope": "17O", "quadrupole_coupling_size_MHz": 6.04, "highest_NQR_line_MHz": 1.71}, "O15": {"Vzz_1e21_V_per_m2": 9.75, "asymmetry": 0.06, "isotope": "17O", "quadrupole_coupling_size_MHz": 6.04, "highest_NQR_line_MHz": 1.81}, "O16": {"Vzz_1e21_V_per_m2": 14.7, "asymmetry": 0.19, "isotope": "17O", "quadrupole_coupling_size_MHz": 9.13, "highest_NQR_line_MHz": 2.72}, "O17": {"Vzz_1e21_V_per_m2": 9.77, "asymmetry": 0.61, "isotope": "17O", "quadrupole_coupling_size_MHz": 6.05, "highest_NQR_line_MHz": 1.71}, "O18": {"Vzz_1e21_V_per_m2": -11.4, "asymmetry": 0.93, "isotope": "17O", "quadrupole_coupling_size_MHz": 7.06, "highest_NQR_line_MHz": 1.89}, "O19": {"Vzz_1e21_V_per_m2": 9.96, "asymmetry": 0.11, "isotope": "17O", "quadrupole_coupling_size_MHz": 6.16, "highest_NQR_line_MHz": 1.84}, "O20": {"Vzz_1e21_V_per_m2": 14.7, "asymmetry": 0.22, "isotope": "17O", "quadrupole_coupling_size_MHz": 9.08, "highest_NQR_line_MHz": 2.7}, "O21": {"Vzz_1e21_V_per_m2": 9.46, "asymmetry": 0.62, "isotope": "17O", "quadrupole_coupling_size_MHz": 5.85, "highest_NQR_line_MHz": 1.65}, "O22": {"Vzz_1e21_V_per_m2": 9.49, "asymmetry": 0.47, "isotope": "17O", "quadrupole_coupling_size_MHz": 5.88, "highest_NQR_line_MHz": 1.69}, "O23": {"Vzz_1e21_V_per_m2": 9.95, "asymmetry": 0.21, "isotope": "17O", "quadrupole_coupling_size_MHz": 6.16, "highest_NQR_line_MHz": 1.83}, "O24": {"Vzz_1e21_V_per_m2": 9.97, "asymmetry": 0.23, "isotope": "17O", "quadrupole_coupling_size_MHz": 6.17, "highest_NQR_line_MHz": 1.83}}}, "structure": {"cell": {"a": 8.454, "b": 8.574, "c": 8.583, "alpha": 119.86, "beta": 119.5, "gamma": 90.09}, "sites": [["Fe", "1a", 0, 0, 0], ["Fe", "1a", 0.4958, 0.5071, 0.0103], ["V", "1a", 0.1444, 0.8586, 0.7174], ["V", "1a", 0.3573, 0.6413, 0.2842], ["V", "1a", 0.8583, 0.1419, 0.281], ["Sb", "1a", 0.6437, 0.3573, 0.7144], ["P", "1a", 0.047, 0.5431, 0.7881], ["P", "1a", 0.2481, 0.0388, 0.4968], ["P", "1a", 0.4549, 0.2468, 0.2043], ["P", "1a", 0.5461, 0.7521, 0.7893], ["P", "1a", 0.7555, 0.9563, 0.5003], ["P", "1a", 0.9592, 0.4594, 0.2095], ["O", "1a", 0.0599, 0.739, 0.8265], ["O", "1a", 0.0922, 0.0639, 0.3249], ["O", "1a", 0.1094, 0.4955, 0.1735], ["O", "1a", 0.1942, 0.0109, 0.6267], ["O", "1a", 0.2405, 0.555, 0.9643], ["O", "1a", 0.2568, 0.0919, 0.0368], ["O", "1a", 0.317, 0.8878, 0.3842], ["O", "1a", 0.3896, 0.811, 0.8192], ["O", "1a", 0.4153, 0.2413, 0.6797], ["O", "1a", 0.4469, 0.4138, 0.1811], ["O", "1a", 0.4944, 0.3113, 0.4289], ["O", "1a", 0.5051, 0.6824, 0.5707], ["O", "1a", 0.5609, 0.5842, 0.8242], ["O", "1a", 0.5895, 0.7656, 0.3239], ["O", "1a", 0.6103, 0.1782, 0.1812], ["O", "1a", 0.6906, 0.1168, 0.6251], ["O", "1a", 0.7457, 0.9066, 0.9669], ["O", "1a", 0.7544, 0.4394, 0.0223], ["O", "1a", 0.8175, 0.0027, 0.3881], ["O", "1a", 0.8876, 0.5099, 0.8225], ["O", "1a", 0.913, 0.9421, 0.6812], ["O", "1a", 0.9376, 0.2627, 0.1703], ["O", "1a", 0.9885, 0.617, 0.4178], ["O", "1a", 0.9965, 0.3867, 0.5687]], "relaxed_in": "r²SCAN+U (U = 2.5 eV on Fe and 1 eV on V)", "starting_structure": "a calculated one from the Materials Project"}, "ground_state": {"method": "r²SCAN+U", "program": "dft", "energy_above_hull_meV_per_atom": 31, "magnetic_order": "ferrimagnetic", "kind_of_order_is_decided_in_this_method": false}, "notes_on_the_results": {"notes": ["By Löwdin's projections, Sb's p orbital along the axis of Vzz holds 0.56 electrons, and the two across it 0.56 each on average. These counts move charge from anions to cations, so they compare only between sites with like neighbours, and to about 0.03 electron. In our tests an imbalance of under 0.2 electron followed the gradient poorly.", "Where the asymmetry is near 1, Vzz's sign and axis say little.", "The remaining notes are on the crystal's structure and ground state.", "The crystal's relaxation began in space group R3 with 36 atoms in the primitive cell, and didn't keep that symmetry.", "The magnetic order is undecided, since the lowest states are too close to rank with confidence.", "The electrons with a U may settle in several states, and this is the lowest that a search found in this cell."]}, "run_times": {"this_property": ["r²SCAN+U single point with electric field gradients (36 atoms, 144 k-points, spin-polarised): 3.8 min on 16 vCPUs (AMD EPYC).", "r²SCAN+U single point (36 atoms, 144 k-points, spin-polarised): 6.5 min on 16 vCPUs (AMD EPYC).", "Together these used 2.7 vCPU-hours."]}}